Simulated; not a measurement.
{"formula": "MoPd8Pt2", "space_group": "P-1", "property": "orbital make-up of the electronic states", "method": {"name": "r²SCAN, with Löwdin's projections of the states", "program": "our DFT code", "known_error": "In our tests on 61 crystals, our DFT code and VASP agreed within 0.05 eV on a centre and 1 point on a share nine times in ten, but another choice of orbitals often changes a share by 10 to 60% of itself, and typically moves a centre by 0.1 eV, or by 0.3 for an early metal's d and 0.7 for a metal's p."}, "notes": ["Our DFT code projects the states on free atoms' orbitals, made orthogonal by Löwdin's method, and our own script averages over energy, so counts and shares are approximate.", "A shell's centre is the mean energy of the middle 80% of its filled states, over all its element's atoms, and its marks are the means around their 10% and 90% points. Its count includes its share of the bonds, so a formally empty shell has one too.", "Energies are from the Fermi level, and states are counted down to −12 eV, or −17 for Mo 4d. A shell may have gaps between its marks, so its centre is a mean and needn't be a level. Weight in a distant band can pull a mark far out, and the centre too.", "Densities of states are of both spins, and are converged to about 5%, except beside narrow peaks and in dips. Those at the Fermi level are averaged over about 0.1 eV, so beside a steep edge they take in its tail.", "The rest of the states lies in shells that aren't named, such as most elements' outer s, or in no orbital, as between the atoms. Most metals' empty p shells aren't projected on, so their neighbours' counts and shares take in part of that weight.", "These states are calculated without spin–orbit coupling, which would split Pt 5d."], "values": {"filled_shells": {"Mo 4d": {"electrons_per_atom": 4.9, "centre_eV": -3.24, "lower_mark_eV": -5.5, "upper_mark_eV": -0.7}, "Pd 4d": {"electrons_per_atom": 9.2, "centre_eV": -2.9, "lower_mark_eV": -5.1, "upper_mark_eV": -0.7}, "Pt 5d": {"electrons_per_atom": 9.0, "centre_eV": -3.17, "lower_mark_eV": -5.3, "upper_mark_eV": -0.6}}, "states_at_the_fermi_level_per_eV_per_atom": 0.83, "mean_states_per_eV_per_atom_in_ranges_from_the_fermi_level": {"−1.5 to 0 eV": 1.38, "−0.3 to 0 eV": 1.18, "0 to 0.3 eV": 0.82, "0 to 1.5 eV": 0.68}, "shares_at_the_fermi_level_percent": {"Pd 4d": 57, "Pt 5d": 20, "Mo 4d": 13, "the rest": 10}, "states_at_the_fermi_level_per_eV_per_atom_of_its_element": {"Mo 4d": 1.21, "Pd 4d": 0.65, "Pt 5d": 0.89}}, "structure": {"cell": {"a": 4.773, "b": 4.801, "c": 7.322, "alpha": 89.51, "beta": 83.7, "gamma": 80.02}, "sites": [["Mo", "1a", 0, 0, 0], ["Pd", "2i", 0.0865, 0.8152, 0.6416], ["Pd", "2i", 0.2675, 0.4524, 0.9106], ["Pd", "2i", 0.3643, 0.2732, 0.5454], ["Pd", "2i", 0.4585, 0.0943, 0.1778], ["Pt", "2i", 0.1793, 0.6496, 0.2668]], "relaxed_in": "r²SCAN", "starting_structure": "a calculated one from the Alexandria database"}, "ground_state": {"method": "r²SCAN", "program": "our DFT code", "energy_above_hull_meV_per_atom": 25, "magnetic_order": "none"}, "notes_on_the_results": {"notes": ["Within 1.5 eV of the Fermi level the density of states, per eV and atom and averaged over about 0.1 eV, is highest (1.54) at the lower end of that range. Within 1.5 eV of the Fermi level it is lowest (0.33) at the upper end of that range."]}, "run_times": {"this_property": ["Our DFT code, r²SCAN single point with density of states (11 atoms, 320 k-points, 1,764-point k-mesh for the density of states): 99 s on 16 vCPUs (AMD EPYC)."]}}